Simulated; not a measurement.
{"formula": "ScMnRh2", "space_group": "P4/mmm", "property": "relaxed structure and formation energy", "method": {"name": "r²SCAN", "program": "dft", "known_error": "On magnetic metals in our tests, it missed measured formation enthalpies by 0.08 eV per atom and volumes by 2% on average. Its competing phases and elements may have used any of our builds. Put on one zero, their energies agreed within 0.13 meV per atom in nine of ten, but about one magnetic run in fifty ended in another state."}, "notes": ["A learned potential took the relaxation's first steps, and DFT finished it. No distortion of lower symmetry was looked for, except any that an order of spins or orbitals brings, so the crystal may be unstable against one.", "The hull is built from a list of measured and predicted phases of these elements, in the same method. Most of those were relaxed by a learned potential and then loosely by DFT, which in a few left the potential's cell as it was.", "In our tests the cohesive energies of 22 transition metals missed by 0.4 eV per atom on average, and a compound carries its elements' errors in proportion.", "The states at the Fermi level are averaged over about 0.1 eV.", "The formation energy is relative to hcp Sc (ferromagnetic in r²SCAN, unlike the real metal; the moments lower that metal by about 40 meV per Sc atom), antiferromagnetic δ-Mn (lower in r²SCAN than its usual form) and fcc Rh.", "r²SCAN can give a metal moments that are too large, or that the real one lacks, and can choose the wrong order."], "values": {"formation_energy_eV_per_atom": -0.796, "energy_above_hull_meV_per_atom": 0, "cohesive_energy_eV_per_atom": 5.33, "band_gap_eV": 0.0, "states_at_fermi_level_per_eV_per_atom": 0.39, "unenhanced_sommerfeld_coefficient_mJ_per_K2_per_mol_of_atoms": 0.92, "density_g_per_cm3": 8.36, "volume_Å3_per_atom": 15.17, "magnetic_order": "ferromagnetic", "kind_of_order_is_decided_in_this_method": true, "net_moment_μB_per_formula_unit": 4.5, "dimensions_of_bonding": 3, "is_polar": false, "nearest_neighbours_Å": {"Mn–Rh": 2.7, "Sc–Rh": 2.7}, "neighbours": {"Sc": "8 Rh at 2.70 Å, 4 Mn at 3.10 Å and 2 Sc at 3.16 Å", "Mn": "8 Rh at 2.70 Å, 4 Sc at 3.10 Å and 2 Mn at 3.16 Å", "Rh": "4 Sc at 2.70 Å, 4 Mn at 2.70 Å and 6 Rh (4 at 3.10 and 2 at 3.16 Å)"}, "lowest_mixture_of_other_formulas": [{"formula": "Sc2MnRh3", "space_group": "P-3m1", "share_of_atoms": 0.75, "formation_energy_eV_per_atom": -0.905, "structure_is_by_analogy": true}, {"formula": "MnRh", "space_group": "Pm-3m", "share_of_atoms": 0.25, "formation_energy_eV_per_atom": -0.42, "structure_is_from": "the Materials Project"}], "energy_above_that_mixture_meV_per_atom": -12}, "structure": {"cell": {"a": 4.384, "c": 3.158}, "sites": [["Sc", "1a", 0, 0, 0], ["Mn", "1c", 0.5, 0.5, 0], ["Rh", "2e", 0, 0.5, 0.5]], "relaxed_in": "r²SCAN", "before_relaxation": {"source": "a calculated one from the Open Quantum Materials Database", "space_group": "P4/mmm", "cell": {"a": 4.397, "c": 3.172}, "sites": [["Sc", "1a", 0, 0, 0], ["Mn", "1c", 0.5, 0.5, 0], ["Rh", "2e", 0, 0.5, 0.5]]}}, "notes_on_the_results": {"notes": ["Another structure of this formula, one from the Materials Project in space group Fm-3m, lies 14 meV per atom above the crystal.", "The relaxed crystal is itself among the listed phases, one from OQMD."]}, "run_times": {"relaxation_and_ground_state": ["The learned potential PET-OMat, first guess at the structure, which DFT may not use (4 atoms): 12 s on 4 vCPUs (AMD EPYC).", "r²SCAN single point, 14 runs (spin-polarised): from 4 s (4 atoms, 512 k-points, light settings) to 4.1 min (16 atoms, 864 k-points) on 4 vCPUs, summing to 7.6 min.", "r²SCAN single point (16 atoms, 128 k-points, spin-polarised, light settings): 12 s on 16 vCPUs (Intel Xeon 6975P-C).", "r²SCAN relaxation, 4 runs (spin-polarised): from 16 s (4 atoms, 576 k-points, 4 steps) to 34 s (4 atoms, 3,388 k-points, 5 steps) on 4 vCPUs, summing to 1.8 min.", "r²SCAN relaxation (16 atoms, 168 k-points, spin-polarised, 5 steps): 5 s on one H100 GPU.", "r²SCAN single point with band energies (4 atoms, 3,456 k-points, bands at 328 k-points, spin-polarised): 38 s on 4 vCPUs (Intel Xeon 6975P-C).", "Together these used 44 vCPU-minutes and 5 s of an H100."]}}